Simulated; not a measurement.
{"material": "amorphous Ta₇₈Zn₁₂Al₁₀ oxide", "family": "optical oxide films and glasses", "design": {"base": "Ta", "second": "Zn", "second_percent": 12, "third": "Al", "third_percent": 10, "fourth": null, "fourth_percent": 0}, "nominal_atomic_percent": {"Al": 3.11, "O": 68.94, "Ta": 24.22, "Zn": 3.73}, "method": "One cell of this glass, which learned potentials quenched from the melt and DFT then relaxed. One cell's values scatter about the glass's. Springs kept the hot anions from pairing. So fast a quench leaves more disorder than a real glass has, and the composition may really crystallise or unmix. VASP then calculated the cells in r²SCAN+rVV10 at one k-point, without spin. A cell counts as relaxed if no force is over 0.15 eV/Å. A learned potential proposes how the ions follow a strain or a field, and directions in which it slides are pinned. That can leave one cell's modulus a fifth too high. The moduli are Voigt's averages, an upper bound. Neighbours are counted within 1.32 times the cation's usual distance to its three nearest anions, and their means are over the cations. The mean bond length averages each kind of bond's median. The formation energy is from the elements' crystals and molecules, whose runs had their own cutoff and k-meshes, with no correction. The electrons' responses are plain r²SCAN's. The spectrum is of independent electrons on a finer mesh, with the empty bands raised by HSE06's shift. Tauc's line is fitted where α is 30,000 to 200,000 per cm, and no gap is given where it ends well below the cells' lowest transitions. The index is at 633 nm, from ε∞ in a finite field, with that spectrum's dispersion.", "check_against_measurements": {"summary": "Against measurements on dense films and bulk glasses of oxides and oxynitrides, this method's mean error, and its root-mean-square error in a change, were: density 1% low and 5% (45 cases); Young's modulus 18% low and 21% (29 cases); index 1% high and 3% (34 cases); dielectric constant κ 3% low and 37% (76 cases); Tauc gap 13% low and 23% (31 cases, and 1 with no value). Over amorphous materials of all sorts, they were 1% high and 2% for 50 bond lengths, and 1% high and 13% for 53 coordination numbers. No formation energy or thermal conductivity was compared.", "properties": {"density": {"bar": "met", "least_change_taken_as_resolved": "12%"}, "Young's modulus": {"bar": "missed, with an error in a change of 21% (23% among films), against a bar of 11% and 64% for predicting no change", "least_change_taken_as_resolved": "26%"}, "refractive index": {"bar": "missed, with an error in a change of 4.1% among films, against a bar of 3.5% and 19% for predicting no change", "least_change_taken_as_resolved": "7%"}, "dielectric constant κ": {"bar": "missed, with an error in a change of 37% (45% among films), against a bar of 15% and 90% for predicting no change", "least_change_taken_as_resolved": "57%"}, "Tauc gap": {"bar": "missed, with an error in a change of 23%, against a bar of 9% and 39% for predicting no change", "least_change_taken_as_resolved": "26%"}, "mean bond length": {"bar": "missed, with an error in a change of 2.7% among films, against a bar of 2% and 22% for predicting no change", "least_change_taken_as_resolved": "4%"}, "mean coordination number": {"bar": "missed, with an error in a change of 13% (15% among films), against a bar of 10% and 69% for predicting no change", "least_change_taken_as_resolved": "17%"}}}, "atoms_in_the_cell": {"Al": 3, "O": 71, "Ta": 25, "Zn": 4}, "density_g_per_cm3": 7.337, "youngs_modulus_gpa": 114.188, "mean_coordination": 5.531, "mean_bond_length_angstrom": 1.951, "formation_energy_ev_per_atom": -2.931, "bulk_modulus_gpa": 89.564, "shear_modulus_gpa": 44.344, "failures": [], "structure_from_the_learned_potential": {"cubic_cell_side_angstrom": 11.114, "positions_angstrom": {"Al": [[2.818, 4.032, 5.438], [6.157, 4.327, 5.673], [1.087, 7.198, 4.105]], "O": [[9.477, 4.48, 0.78], [2.617, 9.566, 1.716], [4.423, 4.65, 5.221], [4.41, 7.273, 10.625], [10.49, 4.35, 6.44], [7.083, 3.1, 10.03], [2.568, 6.432, 3.553], [8.227, 0.061, 10.466], [4.578, 7.051, 5.798], [1.665, 0.441, 3.545], [9.886, 1.97, 10.989], [7.643, 0.771, 1.721], [3.246, 4.637, 0.3], [0.064, 10.361, 1.854], [8.486, 2.407, 6.8], [8.923, 7.82, 5.583], [1.58, 2.739, 9.975], [4.847, 6.065, 8.301], [11.014, 7.281, 2.786], [2.044, 4.648, 6.912], [9.345, 5.319, 4.116], [7.403, 0.454, 4.493], [4.967, 1.602, 2.756], [8.162, 10.77, 6.676], [2.997, 2.249, 5.504], [1.538, 11.094, 9.336], [1.877, 3.999, 3.954], [10.004, 1.392, 2.484], [3.812, 10.972, 4.586], [4.738, 1.823, 10.645], [10.715, 1.641, 5.256], [4.046, 3.803, 9.282], [0.931, 5.37, 1.407], [6.783, 1.034, 8.359], [10.14, 7.059, 10.831], [5.885, 7.058, 2.284], [1.542, 8.864, 4.407], [6.478, 9.589, 9.044], [6.634, 2.759, 4.858], [5.414, 0.354, 6.406], [5.916, 9.462, 0.872], [7.431, 8.953, 3.437], [4.317, 8.375, 3.673], [4.2, 8.667, 8.222], [10.225, 6.505, 7.922], [1.563, 8.019, 7.689], [3.716, 10.069, 10.196], [0.459, 6.553, 5.605], [5.92, 3.189, 7.196], [2.712, 2.863, 1.885], [7.239, 7.178, 8.045], [10.161, 3.198, 8.913], [1.522, 8.779, 10.297], [3.865, 1.619, 8.063], [10.786, 10.905, 10.715], [8.567, 5.275, 9.529], [0.867, 1.933, 7.684], [6.437, 5.655, 4.336], [9.889, 10.098, 4.312], [2.45, 10.464, 7.021], [7.212, 3.458, 2.31], [1.984, 5.93, 9.149], [9.839, 0.711, 8.35], [4.343, 5.06, 2.577], [2.235, 0.899, 0.517], [7.374, 7.648, 10.772], [6.463, 8.855, 6.075], [8.832, 9.459, 1.357], [7.705, 5.103, 6.361], [9.15, 8.997, 8.843], [8.521, 6.715, 1.961]], "Ta": [[8.17, 10.597, 8.728], [9.305, 0.194, 0.986], [10.942, 0.498, 3.787], [3.104, 2.604, 0.011], [4.761, 6.422, 3.85], [3.593, 0.683, 6.397], [7.206, 8.163, 1.654], [9.277, 5.865, 5.829], [10.332, 2.582, 6.904], [2.401, 9.459, 8.703], [2.488, 4.774, 2.347], [6.734, 1.838, 3.01], [3.7, 5.692, 9.762], [8.001, 9.414, 5.16], [7.027, 1.343, 6.197], [0.904, 6.284, 7.457], [10.289, 6.14, 1.268], [5.223, 9.0, 10.343], [5.603, 2.427, 8.93], [8.579, 7.191, 9.358], [0.075, 1.356, 9.54], [1.46, 10.32, 0.368], [2.99, 9.633, 3.568], [8.878, 3.603, 10.307], [5.48, 7.643, 7.26]], "Zn": [[3.168, 1.728, 3.446], [10.111, 8.909, 2.744], [7.749, 5.114, 2.983], [2.406, 3.127, 8.142]]}}, "structure_relaxed_by_dft": {"cubic_cell_side_angstrom": 11.075, "positions_angstrom": {"Al": [[2.802, 4.021, 5.39], [6.13, 4.314, 5.641], [1.096, 7.182, 4.115]], "O": [[9.507, 4.457, 0.815], [2.575, 9.498, 1.701], [4.407, 4.638, 5.184], [4.374, 7.259, 10.612], [10.482, 4.395, 6.525], [7.051, 3.097, 10.007], [2.57, 6.388, 3.575], [8.218, 0.086, 10.423], [4.586, 7.02, 5.777], [1.679, 0.441, 3.534], [9.888, 1.957, 10.994], [7.585, 0.712, 1.701], [3.247, 4.62, 0.304], [0.047, 10.379, 1.86], [8.471, 2.411, 6.751], [8.886, 7.794, 5.539], [1.582, 2.748, 9.924], [4.826, 6.028, 8.279], [10.977, 7.266, 2.811], [2.054, 4.627, 6.873], [9.349, 5.255, 4.124], [7.355, 0.456, 4.47], [4.933, 1.62, 2.696], [8.142, 10.761, 6.646], [3.014, 2.254, 5.496], [1.525, 11.037, 9.272], [1.85, 3.962, 3.922], [9.907, 1.412, 2.51], [3.849, 10.961, 4.55], [4.741, 1.757, 10.606], [10.702, 1.686, 5.229], [4.051, 3.774, 9.279], [0.975, 5.441, 1.365], [6.782, 1.034, 8.328], [10.088, 7.065, 10.801], [5.852, 7.038, 2.267], [1.549, 8.845, 4.41], [6.437, 9.576, 9.007], [6.601, 2.76, 4.807], [5.408, 0.31, 6.416], [5.857, 9.452, 0.895], [7.381, 8.951, 3.42], [4.288, 8.348, 3.663], [4.174, 8.629, 8.21], [10.134, 6.515, 7.911], [1.547, 7.943, 7.626], [3.621, 10.003, 10.19], [0.441, 6.526, 5.592], [5.9, 3.133, 7.139], [2.656, 2.85, 1.856], [7.225, 7.135, 8.019], [10.127, 3.198, 8.913], [1.459, 8.709, 10.221], [3.857, 1.586, 8.049], [10.744, 10.832, 10.665], [8.523, 5.258, 9.56], [0.876, 1.913, 7.656], [6.436, 5.624, 4.3], [9.842, 10.088, 4.325], [2.431, 10.392, 6.951], [7.229, 3.428, 2.241], [1.947, 5.877, 9.125], [9.814, 0.736, 8.316], [4.345, 5.014, 2.55], [2.223, 0.888, 0.471], [7.331, 7.651, 10.735], [6.451, 8.837, 6.085], [8.807, 9.41, 1.35], [7.657, 5.087, 6.35], [9.13, 8.972, 8.796], [8.486, 6.692, 1.974]], "Ta": [[8.151, 10.57, 8.684], [9.287, 0.201, 0.995], [10.906, 0.512, 3.771], [3.111, 2.581, 11.072], [4.753, 6.398, 3.824], [3.589, 0.663, 6.367], [7.177, 8.155, 1.636], [9.231, 5.859, 5.82], [10.312, 2.581, 6.895], [2.367, 9.382, 8.626], [2.488, 4.766, 2.323], [6.708, 1.821, 2.971], [3.681, 5.676, 9.741], [7.971, 9.413, 5.134], [6.982, 1.368, 6.184], [0.862, 6.2, 7.439], [10.265, 6.14, 1.281], [5.181, 8.987, 10.319], [5.591, 2.401, 8.92], [8.572, 7.169, 9.33], [0.101, 1.344, 9.523], [1.468, 10.251, 0.318], [2.979, 9.627, 3.547], [8.858, 3.581, 10.31], [5.477, 7.613, 7.243]], "Zn": [[3.153, 1.748, 3.433], [10.08, 8.898, 2.75], [7.752, 5.075, 2.961], [2.424, 3.102, 8.09]]}}, "run_times": ["melt and quench on the learned potential PET-MAD-S 1.6 (with VASP's single points, to correct its pressure), 6 runs (100 to 103 atoms): 7,276 to 7,961 s each on 4 vCPUs (AMD EPYC).", "r²SCAN+rVV10 relaxation in VASP, 6 runs (100 to 103 atoms): 1,325 to 5,354 s each on 16 vCPUs (AMD EPYC, Intel Xeon).", "r²SCAN response to a field in VASP, 4 runs (100 to 103 atoms): 1,957 to 3,595 s each on 16 vCPUs (AMD EPYC, Intel Xeon).", "r²SCAN response to a field in VASP (again, by damped steps, as the Born charges had missed their sum rule) (103 atoms): 3,928 s on 16 vCPUs (AMD EPYC).", "r²SCAN+rVV10 force constants in VASP, 4 runs (100 to 103 atoms): 977 to 1,886 s each on 16 vCPUs (AMD EPYC, Intel Xeon).", "r²SCAN+rVV10 elastic constants in VASP, 6 runs (100 to 103 atoms): 1,956 to 2,800 s each on 16 vCPUs (AMD EPYC, Intel Xeon).", "HSE06 levels in VASP, 4 runs (100 to 103 atoms): 305 to 512 s each on 16 vCPUs (AMD EPYC).", "r²SCAN optical spectrum in VASP, 4 runs (100 to 103 atoms): 920 to 1,219 s each on 16 vCPUs (AMD EPYC)."]}